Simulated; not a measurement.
{"formula": "V3W", "space_group": "Fm-3m", "property": "magnetic ground state among collinear orders", "method": {"name": "r²SCAN", "program": "dft", "known_error": "On metals of V to Ni other than oxides and halides in our tests, it told rightly whether a magnet has a net moment or is an antiferromagnet in 82 of 96, made strong magnets' net moments 14% too large on average, and gave moments to 13 of 22 that have no magnetic order. Its competing phases and elements may have used any of our builds. Put on one zero, their energies agreed within 0.13 meV per atom in nine of ten, but about one magnetic run in fifty ended in another state."}, "notes": ["The moments are spins alone, and a site's is that within a sphere whose radius is about 0.4 of its atom's shortest bond.", "A label such as V1 counts that element's sites, in the structure's order.", "The values with spin–orbit coupling rest on a further run, with no atom moved and the spins started along c. All the others leave it out.", "Plain r²SCAN's moments in the antiferromagnetic metals that we tested were about right where the measured ones are large, but 1 to 2 μB too high where those are about 2 μB or less. Plain r²SCAN also gives moments, small or large, to many metals that have no magnetic order."], "caution": "Some of these results are doubtful; see the notes after them.", "values": {"magnetic_order": "antiferromagnetic", "kind_of_order_is_decided_in_this_method": true, "net_moment_μB_per_formula_unit": 0.0, "site_moments_μB": {"V1": [0.96, -0.96], "V2": [0.29, -0.29]}, "with_spin_orbit": {"sizes_of_spin_moments_μB": {"V": {"from": 0.3, "to": 0.92}}}, "without_it_on_the_same_k_points": {"sizes_of_spin_moments_μB": {"V": {"from": 0.31, "to": 0.91}}}, "list_of_orders": [{"order": "the ground state's order (spins opposed in half of the V1–V1 pairs at 4.28 Å)", "energy_meV_per_magnetic_atom": -11.4}, {"order": "parallel spins (0.3 μB on V)", "energy_meV_per_magnetic_atom": 0.0}, {"order": "no moments", "energy_meV_per_magnetic_atom": 0}]}, "structure": {"cell": {"a": 6.075}, "sites": [["V", "4a", 0, 0, 0], ["V", "8c", 0.25, 0.25, 0.25], ["W", "4b", 0.5, 0.5, 0.5]], "relaxed_in": "r²SCAN", "starting_structure": "a calculated one from the Open Quantum Materials Database"}, "ground_state": {"method": "r²SCAN", "program": "dft", "energy_above_hull_meV_per_atom": 1}, "notes_on_the_results": {"notes": ["By their coarse meshes of k-points, the list's energies can be several meV off.", "Spins are opposed in half of the V1–V1 pairs at 4.30 Å and in all at 6.07 Å. The spins form alternating (111) layers, 3.5 Å apart.", "This is the lowest state found from nine collinear starts. The list's distances and energies, per magnetic atom, are from rougher runs with fewer k-points, on the structure relaxed from parallel spins. With the two compared states relaxed and with the full k-points, this state lies 15.4 meV per magnetic atom below the state without moments. The atoms that count as magnetic here are 1/3 of the V.", "In its magnetic order, a distortion strains the crystal by up to 0.7%, which is averaged out in the structure that is given."]}}